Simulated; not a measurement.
{"formula": "Ba5Sr24", "space_group": "R3m", "property": "relaxed structure and formation energy", "method": {"name": "r²SCAN", "program": "dft", "known_error": "On alloys and other crystals with few anions or none in our tests, it missed measured formation enthalpies by 0.05 eV per atom and volumes by 1.5% on average. Its competing phases and elements may have used any of our builds. Put on one zero, their energies agreed within 0.13 meV per atom in nine of ten, but about one magnetic run in fifty ended in another state."}, "notes": ["A learned potential took the relaxation's first steps, and DFT finished it. No distortion of lower symmetry was looked for, except any that an order of spins or orbitals brings, so the crystal may be unstable against one.", "The hull is built from a list of measured and predicted phases of these elements, in the same method. Most of those were relaxed by a learned potential and then loosely by DFT, which in a few left the potential's cell as it was.", "The states at the Fermi level are averaged over about 0.1 eV.", "A label such as Ba1 counts that element's sites, in the structure's order.", "The formation energy is relative to bcc Ba and fcc Sr (ferromagnetic in r²SCAN, unlike the real metal; the moments lower that metal by about 8 meV per Sr atom).", "Our list of phases has no other structure of this formula, so none was compared."], "caution": "Some of these results are doubtful; see the notes after them.", "values": {"formation_energy_eV_per_atom": 0.019, "energy_above_hull_meV_per_atom": 27, "cohesive_energy_eV_per_atom": 1.82, "band_gap_eV": 0.0, "states_at_fermi_level_per_eV_per_atom": 0.91, "unenhanced_sommerfeld_coefficient_mJ_per_K2_per_mol_of_atoms": 2.14, "density_g_per_cm3": 2.66, "volume_Å3_per_atom": 60.1, "magnetic_order": "ferrimagnetic", "kind_of_order_is_decided_in_this_method": false, "net_moment_μB_per_formula_unit": 0.0, "dimensions_of_bonding": 3, "is_polar": true, "nearest_neighbours_Å": {"Sr–Sr": 3.99, "Ba–Sr": 4.23, "Ba–Ba": 4.7}, "neighbours": {"Ba1": "4 Ba (1 at 4.70 and 3 at 4.85 Å) and 12 Sr (6 at 4.71, 3 at 4.72 and 3 at 4.82 Å)", "Ba2": "12 Sr (3 at 4.23, 6 at 4.66 and 3 at 4.98 Å) and 1 Ba at 4.70 Å", "Ba3": "12 Sr at 4.25 to 4.79 Å and 1 Ba at 4.85 Å", "Sr1, Sr2 and Sr6": "11 Sr at 4.02 to 4.64 Å and 1 Ba at 4.23 to 4.29 Å", "Sr3, Sr4 and Sr5": "8 Sr at 3.99 to 4.50 Å and 4 Ba at 4.63 to 4.98 Å [distorted icosahedron]"}, "lowest_mixture_of_other_formulas": [{"formula": "BaSr17", "space_group": "C2/m", "share_of_atoms": 0.856, "formation_energy_eV_per_atom": -0.006, "structure_is_by_analogy": true}, {"formula": "Ba13Sr2", "space_group": "P-1", "share_of_atoms": 0.144, "formation_energy_eV_per_atom": -0.022, "structure_is_from": "Alexandria"}], "energy_above_that_mixture_meV_per_atom": 27}, "structure": {"cell": {"a": 21.422, "c": 13.155}, "sites": [["Ba", "3a", 0, 0, 0], ["Ba", "3a", 0, 0, 0.357], ["Ba", "9b", 0.1229, 0.8771, 0.874], ["Sr", "9b", 0.104, 0.896, 0.4885], ["Sr", "9b", 0.199, 0.801, 0.1156], ["Sr", "9b", 0.2055, 0.7945, 0.6006], ["Sr", "9b", 0.2694, 0.7306, 0.3563], ["Sr", "18c", 0.0019, 0.1903, 0.1826], ["Sr", "18c", 0.0465, 0.3608, 0.3593]], "relaxed_in": "r²SCAN", "before_relaxation": {"source": "a calculated one from the Alexandria database", "space_group": "I-43m", "cell": {"a": 14.924}, "sites": [["Ba", "2a", 0, 0, 0], ["Ba", "8c", 0.1823, 0.1823, 0.1823], ["Sr", "24g", 0.094, 0.094, 0.7152], ["Sr", "24g", 0.1373, 0.1373, 0.457]]}}, "notes_on_the_results": {"notes": ["The crystal's relaxation began in space group I-43m with 29 atoms in the primitive cell, and didn't keep that symmetry.", "The magnetic order is undecided, since a rougher run with opposed spins, which are slight within the atomic spheres, ended near or below parallel spins and wasn't followed up. DFT often gives a metal weak moments that the real one lacks, so this one's may not be real."]}, "run_times": {"relaxation_and_ground_state": ["The learned potential PET-MAD, first guess at the structure, which DFT may not use (29 atoms): 13 s on 4 vCPUs (Intel Xeon).", "r²SCAN single point, 2 runs (29 atoms): 74 s (3×3×3 k-mesh, light settings) and 4.2 min (2×2×2 k-mesh, spin-polarised) on 4 vCPUs (Intel Xeon).", "r²SCAN single point, 7 runs (spin-polarised, light settings): from 49 s to 5.4 min (both of those: 29 atoms, 3×3×3 k-mesh) on 16 vCPUs, summing to 19 min.", "r²SCAN relaxation, 10 runs: from 18 s (29 atoms, 4×4×4 k-mesh, 2 steps) to 12 min (58 atoms, 3×3×3 k-mesh, spin-polarised, 2 steps) on 16 vCPUs, summing to 63 min.", "r²SCAN single point with band energies (29 atoms, 4×4×4 k-mesh, bands at 37 k-points, spin-polarised): 23 min on 16 vCPUs (Intel Xeon).", "Together these used 29 vCPU-hours."]}}